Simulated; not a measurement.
{"material": "amorphous SiO₂/largely crystalline HfO₂ with an oxide layer of 75% Th and 25% Mg", "family": "dipole layers between amorphous silica and largely crystalline hafnia", "design": {"dopant": "Th", "codopant": "Mg", "share": 25}, "added_cations_1e14_per_cm2": {"Mg": 1.81, "Th": 5.44}, "method": "Learned potentials made this structure. NEP89 quenched the two films, and PET-MAD relaxed them, and then, with every mass set to 25 u, melted the middle of the stack at 5000 K, held it at 3200 K for 4.5 ps, cooled it to 1400 K in 9 ps and then to 100 K, and relaxed it. r²SCAN at 500 eV (PAW, Γ point, dipole correction) then relaxed it for up to 12 steps, towards 0.12 eV/Å. Atoms tagged 0 stayed where the potentials put them, and those tagged 2 moved as one body. The undoped stacks' and crystalline oxides' values were calculated beforehand in the DFT code, with the same PAW files. A threshold shift is the vacuum step of a blank, which is the same stack with a layer of HfO₂, less this stack's.", "check_against_measurements": "This method missed its check: for six elements, differences between mean shifts were 0.32 V off, where 0.25 was allowed and predicting no change gives 0.44. That supports a large change's direction, and not its size. The other quantities are unchecked. No measured shift was compared for Th.", "limits": "There is no silicon channel, gate metal or fixed charge, and the layer was put at the interface by hand. The potentials have no explicit long-range electrostatics. PET-MAD's energies favour large dipoles more than r²SCAN's do, so it probably exaggerates differences between layers. The slab's free faces can set its gap. The melt's height is fixed by an assumed volume for each oxide, which the added thickness mostly repeats.", "note": "This is one small glass. Its step scatters from glass to glass by 0.6 to 1.2 V, depending on the layer, so only the mean of many is a prediction. A state's shares are as the DFT code divides it among the atoms, and another division would give other shares.", "zero_of_the_shifts": "The blank only adds HfO₂ to HfO₂, which should shift nothing, yet its vacuum step lies 0.26 ± 0.05 V from that of the stack with no layer, for an unknown cause. So the zero of these shifts is unsure by about that much, and those from the blank were mostly more negative than the measured ones.", "threshold_shift_of_all_cells_V": {"mean": -0.426, "standard_error": 0.066, "cells": 126, "mean_from_the_stack_with_no_layer": -0.151}, "r2SCAN": {"vacuum_step_hafnia_less_silica_eV": -1.444, "slab_gap_eV": 3.953, "highest_filled_state_shares": {"O": 0.92, "Si": 0.01, "Hf": 0.03, "Mg": 0.0, "Th": 0.04}, "lowest_empty_state_shares": {"O": 0.42, "Si": 0.0, "Hf": 0.34, "Mg": 0.0, "Th": 0.24}, "threshold_shift_V": 0.389, "largest_force_left_eV_per_angstrom": 0.114, "dopants": {"Mg": {"effective_coordination_number": 3.9, "oxygen_bond_angstrom": 1.994, "share_of_its_oxygens_on_Si": 0.71, "share_of_its_oxygens_on_Hf": 0.43}, "Th": {"effective_coordination_number": 5.3, "oxygen_bond_angstrom": 2.334, "share_of_its_oxygens_on_Si": 0.26, "share_of_its_oxygens_on_Hf": 0.74}}, "Si_O_Si_bridges": 42, "oxygens_on_one_Si": 13, "O_O_bonds": 0}, "structure_from_the_learned_potentials": {"cell_angstrom": [10.5, 10.5, 29.0], "elements": "O Si O O O Si Si Si Si O O Si O O Si O O Si O O O Si O O O O O Si Si Si O O O O O Si O Si O Si O O O Si Si O O O Si Si O O Si O Si O O O O O O Si O O Si O O O O O O Si Hf O O Hf O Hf O Hf O O Hf O Hf O O O O O Hf Hf Hf O O Hf O O O Hf O Hf O Hf O O O O Hf Hf Hf Hf O Hf O O O Hf O O O O O Hf O Hf O O O O Hf O O O O Hf O O O O O Hf O O O Mg O O Th Th O O O Th O O Th Th O Mg O O O O O Th", "tags": "0001011010000111101011011110001101000101110000011001111010000110010101112222112111222211111122212211222211112211122221122121221111122111212222111111111111111111111111", "positions_angstrom": [[9.705, 2.914, 5.125], [5.353, 4.503, 6.536], [2.316, 9.972, 5.649], [5.578, 4.088, 10.598], [0.91, 6.389, 7.465], [10.077, 6.87, 11.718], [8.891, 9.543, 10.765], [0.956, 6.766, 5.866], [2.476, 7.087, 11.494], [6.154, 0.969, 7.731], [7.594, 1.298, 5.563], [10.492, 2.656, 8.275], [0.578, 3.699, 7.18], [7.772, 8.731, 9.859], [7.663, 1.496, 12.125], [1.773, 7.203, 9.987], [9.701, 8.522, 11.694], [9.18, 1.547, 5.901], [5.259, 10.12, 9.905], [6.654, 5.392, 6.156], [1.291, 2.883, 11.34], [4.979, 2.501, 10.776], [1.204, 1.643, 8.653], [1.917, 0.28, 10.514], [9.357, 6.456, 13.163], [4.359, 1.549, 16.25], [0.243, 5.212, 11.483], [7.882, 5.614, 7.162], [3.874, 9.891, 6.186], [2.011, 6.292, 8.651], [2.992, 5.606, 12.051], [6.466, 6.314, 9.799], [5.508, 2.968, 6.018], [2.583, 6.622, 15.485], [10.183, 0.298, 5.552], [0.75, 9.684, 6.115], [4.953, 0.424, 5.483], [7.886, 7.169, 9.469], [9.308, 1.839, 7.5], [4.698, 3.145, 16.374], [9.93, 10.373, 9.834], [8.824, 2.472, 11.627], [0.666, 5.363, 5.043], [6.073, 1.426, 6.165], [3.725, 6.947, 6.348], [9.153, 5.271, 6.317], [5.13, 4.514, 8.157], [1.962, 4.801, 9.371], [0.867, 4.156, 10.409], [10.303, 4.247, 5.858], [4.221, 5.457, 5.891], [10.128, 3.577, 9.529], [0.899, 0.129, 9.171], [10.146, 10.168, 15.543], [6.268, 4.772, 9.256], [3.804, 10.355, 7.75], [1.162, 2.608, 17.221], [2.442, 7.147, 5.412], [4.506, 8.368, 6.111], [0.769, 9.697, 7.748], [0.193, 8.203, 5.649], [7.402, 4.566, 16.355], [6.207, 1.802, 11.516], [7.91, 7.113, 7.812], [4.909, 0.551, 8.7], [3.683, 2.221, 11.691], [7.689, 4.542, 8.383], [4.522, 2.034, 9.305], [3.37, 6.848, 7.945], [7.683, 1.606, 13.741], [9.13, 6.559, 10.3], [2.193, 1.514, 11.623], [0.958, 6.518, 23.519], [0.95, 2.515, 21.95], [0.958, 5.041, 22.135], [4.456, 1.264, 23.531], [9.374, 9.434, 20.299], [3.182, 5.318, 14.165], [2.708, 5.367, 23.951], [1.82, 10.241, 19.114], [8.064, 8.323, 17.844], [6.257, 3.775, 20.335], [6.205, 3.927, 22.425], [6.208, 0.115, 23.957], [0.954, 1.26, 23.53], [7.954, 10.294, 22.136], [6.664, 10.305, 16.443], [2.822, 1.566, 19.357], [2.01, 9.132, 15.333], [9.527, 3.561, 20.191], [4.455, 2.831, 19.719], [6.799, 8.223, 16.34], [7.956, 6.516, 23.521], [4.453, 7.764, 21.943], [0.956, 10.296, 22.129], [1.164, 2.96, 19.265], [2.705, 2.557, 23.905], [7.951, 2.517, 21.945], [8.043, 8.14, 14.804], [3.306, 8.106, 16.61], [6.208, 7.806, 23.898], [7.955, 1.265, 23.529], [4.457, 10.292, 22.142], [2.706, 3.925, 22.429], [0.263, 1.09, 19.434], [0.813, 4.824, 18.339], [3.03, 10.124, 17.486], [8.832, 4.003, 15.73], [6.206, 9.178, 22.426], [9.705, 9.181, 22.415], [7.134, 6.463, 13.722], [5.073, 0.222, 17.598], [10.386, 6.36, 16.333], [4.457, 6.511, 23.526], [2.7, 7.809, 23.896], [9.698, 2.561, 23.907], [7.952, 7.766, 21.936], [0.321, 4.342, 16.302], [2.875, 9.025, 20.291], [9.707, 5.372, 23.949], [4.455, 5.04, 22.136], [7.579, 4.609, 13.274], [9.706, 7.812, 23.886], [4.749, 7.721, 19.759], [4.453, 2.513, 21.946], [2.705, 9.178, 22.421], [5.084, 5.8, 13.729], [7.726, 4.6, 17.922], [9.257, 6.444, 19.844], [5.661, 1.252, 19.147], [7.874, 4.915, 19.778], [9.707, 0.117, 23.947], [6.206, 5.365, 23.949], [6.932, 6.041, 15.882], [0.958, 8.587, 18.294], [7.991, 8.066, 19.753], [2.701, 0.115, 23.95], [6.266, 9.088, 20.339], [7.956, 5.044, 22.134], [0.958, 7.766, 21.932], [6.203, 2.558, 23.9], [9.704, 3.929, 22.43], [5.123, 8.683, 18.023], [1.12, 4.599, 14.502], [4.924, 8.207, 15.567], [5.004, 6.126, 11.777], [7.957, 10.456, 11.698], [4.469, 3.623, 17.904], [1.071, 6.766, 19.403], [9.566, 3.817, 13.202], [8.416, 1.684, 17.911], [1.906, 0.991, 13.122], [10.406, 2.255, 14.874], [0.035, 7.919, 14.89], [6.43, 6.525, 19.742], [3.263, 6.947, 18.551], [8.542, 1.194, 19.904], [8.478, 1.186, 15.735], [6.304, 3.391, 16.031], [5.592, 8.841, 11.176], [6.521, 7.437, 12.165], [1.149, 7.377, 12.437], [3.881, 7.855, 11.474], [2.71, 3.943, 20.274], [3.699, 3.802, 15.311], [1.678, 0.898, 15.335]]}, "structure_after_r2SCAN": {"cell_angstrom": [10.5, 10.5, 29.0], "elements": "O Si O O O Si Si Si Si O O Si O O Si O O Si O O O Si O O O O O Si Si Si O O O O O Si O Si O Si O O O Si Si O O O Si Si O O Si O Si O O O O O O Si O O Si O O O O O O Si Hf O O Hf O Hf O Hf O O Hf O Hf O O O O O Hf Hf Hf O O Hf O O O Hf O Hf O Hf O O O O Hf Hf Hf Hf O Hf O O O Hf O O O O O Hf O Hf O O O O Hf O O O O Hf O O O O O Hf O O O Mg O O Th Th O O O Th O O Th Th O Mg O O O O O Th", "tags": "0001011010000111101011011110001101000101110000011001111010000110010101112222112111222211111122212211222211112211122221122121221111122111212222111111111111111111111111", "positions_angstrom": [[9.705, 2.914, 5.125], [5.353, 4.503, 6.536], [2.316, 9.972, 5.649], [5.619, 4.049, 10.575], [0.91, 6.389, 7.465], [10.084, 6.848, 11.686], [8.916, 9.526, 10.739], [0.956, 6.766, 5.866], [2.467, 7.093, 11.469], [6.154, 0.969, 7.731], [7.594, 1.298, 5.563], [10.492, 2.656, 8.275], [0.578, 3.699, 7.18], [7.816, 8.743, 9.809], [7.694, 1.496, 12.002], [1.75, 7.218, 9.97], [9.73, 8.494, 11.653], [9.18, 1.547, 5.901], [5.278, 10.118, 9.896], [6.654, 5.392, 6.156], [1.303, 2.883, 11.279], [4.992, 2.493, 10.756], [1.204, 1.643, 8.653], [1.978, 0.27, 10.457], [9.404, 6.413, 13.14], [4.533, 1.362, 15.994], [0.278, 5.22, 11.428], [7.882, 5.614, 7.162], [3.874, 9.891, 6.186], [2.011, 6.292, 8.651], [3.009, 5.586, 11.904], [6.441, 6.31, 9.783], [5.508, 2.968, 6.018], [2.721, 6.484, 15.273], [10.183, 0.298, 5.552], [0.75, 9.684, 6.115], [4.953, 0.424, 5.483], [7.868, 7.172, 9.466], [9.308, 1.839, 7.5], [4.791, 2.97, 16.121], [9.964, 10.382, 9.848], [8.822, 2.442, 11.405], [0.666, 5.363, 5.043], [6.073, 1.426, 6.165], [3.725, 6.947, 6.348], [9.153, 5.271, 6.317], [5.13, 4.514, 8.157], [2.008, 4.796, 9.334], [0.902, 4.169, 10.357], [10.303, 4.247, 5.858], [4.221, 5.457, 5.891], [10.143, 3.62, 9.496], [0.917, 0.123, 9.153], [10.298, 10.023, 15.295], [6.279, 4.758, 9.245], [3.804, 10.355, 7.75], [1.395, 2.3, 17.021], [2.442, 7.147, 5.412], [4.506, 8.368, 6.111], [0.769, 9.697, 7.748], [0.193, 8.203, 5.649], [7.443, 4.469, 16.132], [6.19, 1.741, 11.496], [7.91, 7.113, 7.812], [4.909, 0.551, 8.7], [3.691, 2.241, 11.676], [7.689, 4.542, 8.383], [4.505, 2.025, 9.296], [3.37, 6.848, 7.945], [7.818, 1.731, 13.604], [9.088, 6.523, 10.311], [2.214, 1.519, 11.544], [1.026, 6.275, 23.268], [1.018, 2.272, 21.7], [1.026, 4.798, 21.884], [4.524, 1.021, 23.28], [9.42, 9.215, 20.044], [3.237, 5.155, 13.975], [2.775, 5.124, 23.7], [1.909, 10.028, 18.863], [8.206, 8.156, 17.64], [6.328, 3.558, 20.094], [6.273, 3.684, 22.174], [6.276, -0.128, 23.706], [1.022, 1.018, 23.279], [8.022, 10.051, 21.885], [6.777, 10.166, 16.326], [2.975, 1.299, 19.136], [2.131, 8.983, 15.064], [9.546, 3.311, 19.964], [4.561, 2.622, 19.49], [6.869, 8.086, 16.194], [8.024, 6.274, 23.27], [4.52, 7.521, 21.692], [1.024, 10.053, 21.878], [1.288, 2.672, 19.102], [2.772, 2.314, 23.654], [8.019, 2.274, 21.694], [8.156, 8.073, 14.708], [3.463, 7.995, 16.325], [6.276, 7.564, 23.648], [8.023, 1.022, 23.278], [4.525, 10.049, 21.891], [2.774, 3.682, 22.178], [0.356, 0.846, 19.231], [0.819, 4.41, 18.154], [3.146, 9.981, 17.221], [8.891, 4.118, 15.448], [6.274, 8.936, 22.176], [9.773, 8.938, 22.164], [7.144, 6.42, 13.577], [5.157, 0.069, 17.415], [10.677, 6.182, 16.472], [4.524, 6.268, 23.275], [2.768, 7.567, 23.645], [9.766, 2.318, 23.656], [8.02, 7.524, 21.685], [0.389, 3.988, 16.123], [2.961, 8.816, 20.015], [9.775, 5.129, 23.698], [4.523, 4.798, 21.885], [7.6, 4.632, 12.958], [9.774, 7.569, 23.635], [4.769, 7.5, 19.499], [4.52, 2.27, 21.695], [2.772, 8.935, 22.17], [5.12, 5.691, 13.568], [7.776, 4.395, 17.69], [9.285, 6.228, 19.549], [5.844, 1.071, 18.936], [7.935, 4.707, 19.544], [9.775, -0.126, 23.696], [6.274, 5.122, 23.698], [6.924, 5.953, 15.734], [1.019, 8.558, 17.805], [8.025, 7.85, 19.535], [2.769, -0.128, 23.699], [6.297, 8.865, 20.083], [8.023, 4.801, 21.882], [1.026, 7.523, 21.681], [6.271, 2.315, 23.649], [9.772, 3.686, 22.179], [5.215, 8.501, 17.768], [1.152, 4.509, 14.374], [5.065, 8.158, 15.261], [5.018, 6.167, 11.653], [7.988, 10.426, 11.702], [4.553, 3.405, 17.663], [0.959, 6.558, 18.665], [9.552, 3.757, 13.046], [8.632, 1.573, 17.616], [1.887, 0.984, 13.021], [10.425, 2.214, 14.902], [0.159, 7.773, 14.874], [6.468, 6.31, 19.485], [3.313, 6.806, 18.204], [8.595, 1.008, 19.628], [8.559, 0.912, 15.519], [6.371, 3.296, 15.753], [5.508, 8.921, 11.261], [6.516, 7.488, 12.102], [1.16, 7.348, 12.434], [3.845, 7.898, 11.489], [2.824, 3.681, 20.042], [3.742, 3.588, 15.077], [1.819, 0.747, 15.216]]}, "run_times": ["melt and quench of 2 cells with the learned potential PET-MAD, 64 runs (166 atoms): 3,061 to 6,061 s each on 4 vCPUs (AMD EPYC, Intel Xeon).", "r²SCAN relaxation, 127 runs (166 atoms): 162 to 914 s each on 16 vCPUs (AMD EPYC, Intel Xeon).", "HSE06 single point, 4 runs (166 atoms): 492 to 948 s each on 16 vCPUs (AMD EPYC, Intel Xeon)."]}